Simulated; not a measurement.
{"material": "amorphous SiO₂/largely crystalline HfO₂ with an oxide layer of Nb, at 10.9×10¹⁴ cations/cm²", "family": "thinner and thicker dipole layers between amorphous silica and largely crystalline hafnia", "design": {"dopant": "Nb", "codopant": null, "share": 50, "cations": 12}, "added_cations_1e14_per_cm2": {"Nb": 10.88}, "method": "Learned potentials made this structure. NEP89 quenched the two films, and PET-MAD relaxed them, and then, with every mass set to 25 u, melted the middle of the stack at 5000 K, held it at 3200 K for 4.5 ps, cooled it to 1400 K in 9 ps and then to 100 K, and relaxed it. r²SCAN at 500 eV (PAW, Γ point, dipole correction) then relaxed it for up to 12 steps, towards 0.12 eV/Å. Atoms tagged 0 stayed where the potentials put them, and those tagged 2 moved as one body. The undoped stacks' and crystalline oxides' values were calculated beforehand in the DFT code, with the same PAW files. A threshold shift is the vacuum step of a blank, which is the same stack with a layer of HfO₂, less this stack's. The blank's layer has as many cations as this one. What HSE06 adds to the blank is taken from a blank with eight. No cell was tested for whether bonds still join the silica to the hafnia.", "check_against_measurements": "At this dose the method failed its check. With La, Al and Y, mean shifts from the blank were 0.37 V off, where predicting no shift gives 0.29, though the three came out in the measured order. From the stack with no layer, which wasn't the check's zero, they were 0.20 V off. The measured values were interpolated or scaled from other doses, and the other elements and quantities are unchecked at this one. No measured shift was compared for Nb.", "limits": "There is no silicon channel, gate metal or fixed charge, and the layer was put at the interface by hand. The potentials have no explicit long-range electrostatics. PET-MAD's energies favour large dipoles more than r²SCAN's do, so it probably exaggerates differences between layers. The slab's free faces can set its gap. The melt's height is fixed by an assumed volume for each oxide, which the added thickness mostly repeats.", "note": "This is one small glass. Its step scatters from glass to glass by 0.6 to 1.2 V, depending on the layer, so only the mean of many is a prediction. A state's shares are as the DFT code divides it among the atoms, and another division would give other shares.", "zero_of_the_shifts": "The blank only adds HfO₂ to HfO₂, which should shift nothing, yet its vacuum step lies 0.41 ± 0.05 V from that of the stack with no layer, for an unknown cause. So the zero of these shifts is unsure by about that much, and those from the blank were mostly more negative than the measured ones.", "threshold_shift_of_all_cells_V": {"mean": -0.447, "standard_error": 0.063, "cells": 127, "mean_from_the_stack_with_no_layer": -0.03}, "r2SCAN": {"vacuum_step_hafnia_less_silica_eV": -0.685, "slab_gap_eV": 2.987, "highest_filled_state_shares": {"Si": 0.0, "O": 0.95, "Hf": 0.05, "Nb": 0.0}, "lowest_empty_state_shares": {"Si": 0.0, "O": 0.32, "Hf": 0.03, "Nb": 0.65}, "threshold_shift_V": -0.899, "largest_force_left_eV_per_angstrom": 0.097, "dopants": {"Nb": {"effective_coordination_number": 4.55, "oxygen_bond_angstrom": 1.905, "share_of_its_oxygens_on_Si": 0.14, "share_of_its_oxygens_on_Hf": 0.66}}, "Si_O_Si_bridges": 45, "oxygens_on_one_Si": 6, "O_O_bonds": 0}, "structure_from_the_learned_potentials": {"cell_angstrom": [10.5, 10.5, 32.0], "elements": "Si Si O O O O O Si O O Si O O O Si O O O Si O O Si Si O O O O Si O O O O Si O Si O Si O Si O O O O O Si O Si Si Si O O Si Si O O O O O O Si O O O O O Si O Si Si O Si O O O O Hf O Hf Hf Hf O O O O O O Hf Hf Hf O O O Hf Hf Hf O O O O O Hf O O O O Hf Hf O O Hf O Hf O O O Hf Hf O O O Hf Hf O O Hf O Hf Hf O Hf O Hf O O O O O O O O O O O O O O Nb O O O Nb Nb O O O O Nb O O O O O O Nb Nb Nb O Nb O O O O O Nb Nb Nb O O O O O O O O O Nb", "tags": "000111010100000011001001000110110001111011011111100000000101101100010110222122122112112112122112112122221111222212121212121111222122111111112222111111111111111111111111111111111111111111", "positions_angstrom": [[7.484, 8.54, 6.451], [7.099, 0.85, 6.439], [1.597, 6.34, 6.108], [6.355, 10.106, 12.171], [7.608, 4.732, 12.514], [8.597, 0.617, 11.47], [4.735, 9.194, 9.117], [1.777, 9.252, 11.8], [6.748, 2.186, 5.573], [0.282, 9.635, 11.431], [2.865, 2.581, 6.576], [6.34, 3.605, 7.684], [8.898, 7.745, 6.498], [1.711, 3.65, 6.139], [1.023, 4.974, 6.75], [5.766, 0.5, 7.339], [2.593, 5.413, 12.608], [8.967, 3.079, 11.177], [5.43, 6.338, 6.214], [4.28, 2.982, 5.936], [6.576, 2.338, 11.526], [6.027, 9.98, 8.59], [9.657, 0.68, 8.27], [9.914, 4.793, 9.884], [5.428, 6.012, 7.83], [2.886, 7.628, 8.065], [1.308, 4.886, 8.352], [3.529, 4.216, 12.099], [1.374, 6.476, 10.578], [9.919, 5.189, 6.558], [6.633, 0.4, 9.75], [0.187, 9.64, 18.203], [6.574, 5.019, 8.466], [10.076, 2.051, 9.064], [5.82, 3.424, 6.143], [1.301, 3.047, 10.424], [6.993, 0.793, 11.269], [2.853, 2.84, 12.689], [1.46, 6.439, 12.196], [6.456, 7.503, 5.785], [3.366, 1.442, 10.544], [9.618, 5.554, 19.62], [7.07, 8.876, 7.999], [1.754, 7.928, 12.736], [7.446, 3.702, 11.262], [6.782, 4.553, 10.023], [7.18, 8.777, 12.634], [3.233, 1.345, 12.163], [9.299, 9.778, 10.908], [3.097, 2.569, 8.175], [2.08, 8.963, 5.979], [1.762, 10.338, 6.81], [2.645, 7.499, 6.461], [8.332, 1.097, 7.459], [2.472, 10.2, 8.253], [7.482, 9.965, 5.639], [10.321, 6.966, 8.509], [2.626, 8.862, 10.493], [4.007, 6.961, 5.771], [0.531, 5.836, 9.397], [2.338, 0.065, 12.547], [2.395, 1.121, 6.055], [9.408, 9.947, 9.296], [3.619, 4.036, 10.462], [0.201, 0.15, 7.139], [9.241, 6.435, 7.388], [7.943, 5.784, 8.079], [10.202, 3.213, 10.149], [3.154, 8.936, 8.987], [8.419, 8.565, 11.562], [2.804, 2.792, 9.772], [5.884, 4.93, 5.487], [5.595, 4.096, 24.497], [5.598, 7.597, 24.49], [8.123, 0.603, 24.691], [0.606, 0.796, 22.343], [8.12, 7.601, 24.688], [4.339, 0.597, 26.074], [5.1, 0.923, 22.456], [9.588, 4.099, 26.086], [2.869, 7.594, 24.681], [2.843, 1.014, 15.489], [1.939, 1.343, 17.984], [0.348, 0.61, 24.493], [0.954, 0.891, 20.292], [0.527, 7.95, 20.514], [4.34, 4.095, 26.08], [10.345, 1.101, 18.457], [5.983, 4.118, 22.269], [5.629, 2.349, 26.454], [6.264, 7.469, 12.567], [0.344, 4.097, 24.503], [9.589, 7.6, 26.075], [8.315, 8.382, 21.661], [1.038, 4.808, 19.025], [3.189, 2.343, 26.509], [8.17, 3.841, 16.831], [8.428, 8.309, 19.631], [0.38, 9.352, 26.437], [9.158, 10.225, 21.846], [1.757, 9.348, 24.97], [0.346, 7.596, 24.492], [2.873, 0.6, 24.684], [3.19, 9.345, 26.495], [1.738, 5.806, 22.838], [8.213, 1.567, 21.439], [8.097, 6.017, 16.446], [5.176, 4.614, 17.485], [8.439, 5.855, 26.508], [9.592, 0.601, 26.078], [5.599, 0.607, 24.495], [1.753, 2.347, 24.983], [6.723, 9.083, 22.811], [5.628, 9.348, 26.442], [4.343, 5.398, 22.368], [7.005, 5.849, 24.979], [2.651, 4.109, 22.058], [8.12, 4.1, 24.7], [6.799, 5.849, 22.903], [3.19, 5.85, 26.506], [5.259, 7.27, 22.467], [7.007, 9.352, 24.978], [8.55, 1.235, 19.444], [6.339, 0.66, 20.856], [6.541, 0.536, 18.795], [6.804, 2.205, 22.851], [4.337, 7.594, 26.069], [1.752, 5.844, 24.982], [8.441, 9.35, 26.506], [1.717, 7.673, 22.039], [0.379, 5.852, 26.454], [7.005, 2.351, 24.985], [1.442, 9.456, 22.87], [6.624, 7.522, 16.501], [3.609, 8.028, 21.753], [1.823, 2.348, 22.845], [4.744, 6.7, 19.036], [7.366, 5.961, 18.357], [6.505, 7.47, 20.877], [6.379, 2.291, 17.962], [8.441, 2.35, 26.513], [5.628, 5.848, 26.446], [0.381, 2.347, 26.457], [2.869, 4.096, 24.697], [9.732, 2.226, 22.39], [3.054, 2.933, 20.213], [2.45, 2.598, 16.612], [4.549, 6.646, 14.544], [0.125, 3.244, 18.039], [9.234, 3.223, 14.188], [4.628, 1.132, 14.905], [6.878, 9.264, 15.943], [2.66, 5.382, 20.205], [3.502, 0.34, 21.401], [6.354, 1.931, 15.186], [4.25, 2.917, 15.883], [9.149, 5.128, 13.71], [8.05, 6.524, 14.302], [9.838, 1.357, 16.476], [9.274, 6.626, 22.126], [1.022, 6.595, 18.178], [7.617, 9.164, 14.193], [5.467, 4.176, 20.27], [5.861, 5.943, 13.714], [6.199, 3.379, 16.491], [9.458, 4.946, 21.331], [0.041, 5.854, 12.721], [9.768, 3.123, 16.004], [0.653, 4.134, 21.042], [9.823, 5.256, 15.541], [1.198, 3.318, 15.516], [4.458, 0.815, 18.805], [5.962, 9.157, 18.355], [6.49, 7.45, 18.945], [4.252, 4.88, 19.111], [2.957, 1.17, 19.797], [6.58, 4.88, 15.25], [4.382, 2.756, 22.446], [4.989, 4.545, 12.677], [4.571, 1.093, 13.055], [7.944, 3.825, 21.247], [5.162, 9.942, 15.56], [2.717, 4.109, 17.878], [7.687, 10.431, 17.071], [9.21, 7.532, 17.123], [10.247, 7.921, 18.663]]}, "structure_after_r2SCAN": {"cell_angstrom": [10.5, 10.5, 32.0], "elements": "Si Si O O O O O Si O O Si O O O Si O O O Si O O Si Si O O O O Si O O O O Si O Si O Si O Si O O O O O Si O Si Si Si O O Si Si O O O O O O Si O O O O O Si O Si Si O Si O O O O Hf O Hf Hf Hf O O O O O O Hf Hf Hf O O O Hf Hf Hf O O O O O Hf O O O O Hf Hf O O Hf O Hf O O O Hf Hf O O O Hf Hf O O Hf O Hf Hf O Hf O Hf O O O O O O O O O O O O O O Nb O O O Nb Nb O O O O Nb O O O O O O Nb Nb Nb O Nb O O O O O Nb Nb Nb O O O O O O O O O Nb", "tags": "000111010100000011001001000110110001111011011111100000000101101100010110222122122112112112122112112122221111222212121212121111222122111111112222111111111111111111111111111111111111111111", "positions_angstrom": [[7.484, 8.54, 6.451], [7.099, 0.85, 6.439], [1.597, 6.34, 6.108], [6.379, 10.066, 12.228], [7.653, 4.659, 12.546], [8.603, 0.584, 11.492], [4.735, 9.194, 9.117], [1.77, 9.24, 11.8], [6.748, 2.186, 5.573], [0.272, 9.573, 11.408], [2.865, 2.581, 6.576], [6.34, 3.605, 7.684], [8.898, 7.745, 6.498], [1.711, 3.65, 6.139], [1.023, 4.974, 6.75], [5.766, 0.5, 7.339], [2.689, 5.449, 12.574], [8.989, 3.053, 11.179], [5.43, 6.338, 6.214], [4.28, 2.982, 5.936], [6.591, 2.305, 11.533], [6.027, 9.98, 8.59], [9.657, 0.68, 8.27], [9.917, 4.78, 9.884], [5.428, 6.012, 7.83], [2.886, 7.628, 8.065], [1.308, 4.886, 8.352], [3.587, 4.21, 12.098], [1.351, 6.466, 10.596], [9.919, 5.189, 6.558], [6.633, 0.362, 9.779], [0.263, 9.4, 18.312], [6.574, 5.019, 8.466], [10.076, 2.051, 9.064], [5.82, 3.424, 6.143], [1.32, 3.037, 10.421], [6.997, 0.752, 11.302], [2.881, 2.849, 12.695], [1.49, 6.418, 12.211], [6.456, 7.503, 5.785], [3.392, 1.442, 10.564], [9.676, 5.236, 19.758], [7.07, 8.876, 7.999], [1.76, 7.918, 12.742], [7.462, 3.67, 11.267], [6.802, 4.535, 10.025], [7.205, 8.724, 12.677], [3.234, 1.34, 12.186], [9.288, 9.746, 10.905], [3.097, 2.569, 8.175], [2.08, 8.963, 5.979], [1.762, 10.338, 6.81], [2.645, 7.499, 6.461], [8.332, 1.097, 7.459], [2.472, 10.2, 8.253], [7.482, 9.965, 5.639], [10.321, 6.966, 8.509], [2.631, 8.86, 10.496], [4.007, 6.961, 5.771], [0.526, 5.832, 9.401], [2.284, 0.085, 12.529], [2.395, 1.121, 6.055], [9.396, 9.949, 9.294], [3.653, 4.029, 10.458], [0.201, 0.15, 7.139], [9.241, 6.435, 7.388], [7.943, 5.784, 8.079], [10.22, 3.204, 10.151], [3.154, 8.936, 8.987], [8.402, 8.532, 11.552], [2.829, 2.783, 9.78], [5.884, 4.93, 5.487], [5.642, 3.757, 24.618], [5.644, 7.257, 24.612], [8.169, 0.264, 24.812], [0.68, 0.462, 22.444], [8.166, 7.262, 24.809], [4.385, 0.257, 26.196], [5.197, 0.58, 22.556], [9.635, 3.76, 26.208], [2.915, 7.254, 24.803], [2.862, 0.842, 15.535], [2.023, 1.096, 18.082], [0.395, 0.27, 24.614], [1.036, 0.603, 20.381], [0.646, 7.656, 20.601], [4.387, 3.755, 26.201], [10.43, 0.862, 18.535], [6.049, 3.787, 22.382], [5.675, 2.009, 26.575], [6.306, 7.402, 12.668], [0.391, 3.757, 24.624], [9.635, 7.26, 26.196], [8.376, 8.079, 21.779], [1.112, 4.537, 19.154], [3.236, 2.003, 26.63], [8.258, 3.637, 16.864], [8.532, 8.006, 19.745], [0.427, 9.012, 26.558], [9.226, 9.916, 21.941], [1.804, 9.008, 25.091], [0.393, 7.256, 24.614], [2.919, 0.26, 24.805], [3.236, 9.005, 26.616], [1.794, 5.469, 22.957], [8.297, 1.274, 21.544], [8.195, 5.835, 16.51], [5.238, 4.403, 17.583], [8.486, 5.515, 26.629], [9.639, 0.261, 26.199], [5.646, 0.267, 24.616], [1.8, 2.007, 25.104], [6.77, 8.777, 22.928], [5.675, 9.008, 26.563], [4.416, 5.062, 22.482], [7.051, 5.51, 25.101], [2.717, 3.773, 22.198], [8.167, 3.76, 24.821], [6.872, 5.517, 23.011], [3.237, 5.51, 26.627], [5.344, 6.944, 22.58], [7.054, 9.012, 25.1], [8.639, 0.987, 19.528], [6.425, 0.374, 20.934], [6.626, 0.342, 18.875], [6.887, 1.866, 22.967], [4.384, 7.255, 26.191], [1.799, 5.504, 25.103], [8.488, 9.011, 26.627], [1.783, 7.336, 22.164], [0.426, 5.512, 26.575], [7.051, 2.011, 25.106], [1.499, 9.119, 22.983], [6.746, 7.356, 16.553], [3.678, 7.69, 21.916], [1.898, 2.006, 22.962], [4.86, 6.467, 19.169], [7.435, 5.736, 18.4], [6.59, 7.207, 20.982], [6.492, 2.084, 18.002], [8.488, 2.01, 26.635], [5.675, 5.509, 26.568], [0.427, 2.007, 26.578], [2.916, 3.756, 24.818], [9.824, 1.908, 22.489], [3.106, 2.66, 20.353], [2.475, 2.394, 16.732], [4.638, 6.504, 14.65], [0.235, 3.001, 18.095], [9.3, 3.069, 14.206], [4.642, 0.964, 14.954], [6.939, 9.107, 15.987], [2.746, 5.133, 20.316], [3.595, 0.035, 21.478], [6.361, 1.785, 15.212], [4.289, 2.682, 16.035], [9.222, 4.982, 13.749], [8.132, 6.372, 14.365], [9.947, 1.156, 16.527], [9.363, 6.338, 22.23], [1.077, 6.307, 18.277], [7.682, 9.072, 14.228], [5.542, 3.9, 20.371], [5.946, 5.838, 13.793], [6.258, 3.204, 16.558], [9.538, 4.632, 21.467], [0.119, 5.763, 12.785], [9.834, 2.909, 16.023], [0.74, 3.83, 21.144], [9.899, 5.066, 15.573], [1.268, 3.146, 15.593], [4.545, 0.616, 18.886], [6.091, 8.947, 18.447], [6.606, 7.232, 19.035], [4.334, 4.656, 19.237], [3.038, 0.901, 19.903], [6.644, 4.717, 15.317], [4.471, 2.41, 22.55], [5.05, 4.5, 12.689], [4.546, 1.03, 13.094], [8.02, 3.508, 21.364], [5.219, 9.785, 15.612], [2.807, 3.853, 18.015], [7.76, 10.256, 17.113], [9.314, 7.304, 17.228], [10.35, 7.669, 18.773]]}, "run_times": ["melt and quench of 2 cells with the learned potential PET-MAD, 64 runs (186 atoms): 3,165 to 6,610 s each on 4 vCPUs (AMD EPYC, Intel Xeon).", "r²SCAN relaxation, 128 runs (186 atoms): 113 to 1,153 s each on 16 vCPUs (AMD EPYC, Intel Xeon).", "HSE06 single point, 4 runs (186 atoms): 591 to 1,228 s each on 16 vCPUs (AMD EPYC, Intel Xeon)."]}